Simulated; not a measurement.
{"formula": "Gd2BiO2", "space_group": "I4/mmm", "property": "vacancy", "of": {"defect": "Bi vacancy", "charge": 0}, "method": {"name": "r²SCAN supercell, relaxed in a fixed cell", "program": "dft", "known_error": "In 25 pure metals the vacancy's energy was 0.3 eV from the measured one on average and up to 1.1 eV off; no alloy or metallic compound was checked, and of magnetic compounds only two oxides, whose O vacancies were 0.3 and 0.9 eV too high."}, "notes": ["It is in an antiferromagnetic supercell of 60 atoms that repeats every 11.1 Å.", "In the compound the chemical potential of Bi is at most its element's, and wherever it is lower, the vacancy costs less by as much.", "The values leave out spin–orbit coupling.", "The remaining notes are on the crystal's structure and ground state.", "Without a U, r²SCAN can turn an insulating oxide or halide with moments into a metal.", "r²SCAN can choose the wrong magnetic order in a metal."], "caution": "Some of these results are doubtful; see the notes after them.", "values": {"formation_energy_with_its_atom_put_in_its_element_eV": 1.13, "the_same_with_no_atom_moved_eV": 1.62, "element_as": "rhombohedral Bi (space group R-3m)", "change_of_net_moment_muB": 0.0}, "structure": {"cell": {"a": 3.908, "c": 13.643}, "sites": [["Gd", "4e", 0, 0, 0.3335], ["Bi", "2a", 0, 0, 0], ["O", "4d", 0, 0.5, 0.25]], "relaxed_in": "r²SCAN", "starting_structure": "a calculated one from the Materials Project"}, "ground_state": {"method": "r²SCAN", "program": "dft", "energy_above_hull_meV_per_atom": 0, "magnetic_order": "antiferromagnetic"}, "notes_on_the_results": {"notes": ["Relaxing moves the nearest atoms: 8 Gd by 0.03 Å outwards on average; 4 Bi by 0.08 Å inwards on average; 8 O by 0.10 Å inwards on average.", "A learned potential (PET-OMat) gave DFT its first guess. It finds the crystal itself ready to distort, which may be its own error, so it didn't look for other minima, and one may be lower."]}, "run_times": {"this_property": ["The learned potential PET-OMat, relaxations of a supercell with a vacancy (59 atoms, 1 defect position): 52 s on 16 vCPUs (Intel Xeon).", "r²SCAN relaxation in a fixed cell, 2 runs (16 k-points, spin-polarised): 2.0 min (60 atoms, 5 steps) and 2.4 min (59 atoms, 6 steps) on 16 vCPUs (AMD EPYC).", "r²SCAN single point, 3 runs (spin-polarised): from 69 s (59 atoms, 16 k-points) to 7.3 min (59 atoms, 144 k-points) on 16 vCPUs (AMD EPYC), summing to 11 min.", "r²SCAN single point (10 atoms, 96 k-points, spin-polarised): 16 s on 4 vCPUs (AMD EPYC).", "Together these used 4.3 vCPU-hours.", "Its runs, timed or not, include those on the perfect crystal, but not any shared ones behind its element's energy."]}}